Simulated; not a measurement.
{"formula": "NaLaMgWO6", "space_group": "C2/m", "property": "Seebeck coefficient against doping and temperature", "of": {"carriers": "electrons"}, "method": {"name": "Boltzmann equation at a constant relaxation time, on r²SCAN's bands with spin–orbit coupling", "program": "The DFT code and BoltzTraP2 26.3.1", "known_error": "In our only tests with gaps over 1 eV in r²SCAN, on three oxides and TiCoSb, whose gaps reach 2.2 eV, it fell short of all 14 measured coefficients, typically by a third."}, "notes": ["BoltzTraP2 interpolated the bands from 195 k-points that symmetry leaves distinct, and misses further points near the edges by about 1 meV.", "Each mass is that of one parabolic band with as many electrons and the same conductivity or Seebeck coefficient.", "While one sign of carrier conducts, the coefficient depends on how the relaxation time changes with energy, and not on its length. The second set of values has scattering in proportion to the density of states, which in doped crystals missed measurements by more, nearly always falling short, and sometimes had the wrong sign.", "The highest power factor is sought among the dopings of 10¹⁷ to 10²¹ per cm³ that give the coefficient the carriers' own sign, and leave the Fermi level within 0.5 eV of the gap.", "Doping only moves the Fermi level in the static crystal's bands, which is crude at 10²¹ per cm³. Phonon drag and polarons are left out, and whether the crystal can be so doped or so heated isn't calculated.", "The remaining notes are on the crystal's structure and ground state.", "In a wide-gap oxide of Ti, V, Nb, Ta, Mo or W, the gap in r²SCAN is typically 0 to 15% below the measured edge of absorption, by our tests."], "caution": "Some of these results are doubtful; see the notes after them.", "values": {"net_doping_per_cm3": [1e+18, 1e+19, 1e+20, 1e+21], "seebeck_coefficient_microvolt_per_K": {"300 K": [-601, -403, -208, -47], "600 K": [-672, -474, -277, -101], "900 K": [-724, -526, -329, -145]}, "seebeck_coefficient_with_scattering_by_density_of_states_microvolt_per_K": {"300 K": [-569, -372, -184, -14], "600 K": [-637, -438, -241, -46], "900 K": [-677, -479, -280, -84]}, "seebeck_coefficient_by_axis_microvolt_per_K": {"best conducting": {"300 K": [-604, -406, -210, -50], "600 K": [-674, -476, -279, -101], "900 K": [-723, -525, -327, -141]}, "second": {"300 K": [-600, -402, -206, -43], "600 K": [-668, -469, -272, -92], "900 K": [-717, -519, -322, -136]}, "third": {"300 K": [-541, -343, -150, -107], "600 K": [-728, -532, -352, -290], "900 K": [-878, -681, -487, -312]}}, "conductivity_over_relaxation_time_1e18_per_ohm_m_s": {"300 K": [0.015, 0.15, 1.5, 11], "600 K": [0.013, 0.12, 1.2, 9.5], "900 K": [0.0093, 0.093, 0.91, 7.3]}, "conductivity_over_relaxation_time_by_axis_1e18_per_ohm_m_s": {"best conducting": {"300 K": [0.024, 0.24, 2.3, 19], "600 K": [0.02, 0.2, 2.0, 16], "900 K": [0.015, 0.15, 1.5, 12]}, "second": {"300 K": [0.021, 0.21, 2.0, 15], "600 K": [0.017, 0.17, 1.6, 12], "900 K": [0.012, 0.12, 1.2, 9.2]}, "third": {"300 K": [0.0008, 0.0078, 0.064, 0.26], "600 K": [0.00054, 0.0054, 0.052, 0.56], "900 K": [0.0007, 0.007, 0.071, 0.82]}}, "fermi_level_above_the_conduction_band_bottom_eV": {"300 K": [-0.12, -0.06, 0.01, 0.15], "600 K": [-0.29, -0.17, -0.05, 0.12], "900 K": [-0.5, -0.32, -0.14, 0.07]}, "conductivity_mass_in_electron_masses": {"300 K": [1.9, 1.9, 1.9, 2.5], "600 K": [2.3, 2.3, 2.3, 3.0], "900 K": [3.0, 3.0, 3.1, 3.9]}, "seebeck_mass_in_electron_masses": {"300 K": [2.3, 2.3, 2.2, 1.6], "600 K": [2.0, 2.0, 2.0, 1.8], "900 K": [2.0, 2.0, 2.0, 1.9]}, "highest_power_factor_over_relaxation_time_1e10_W_per_m_K2_s": {"300 K": 6.6, "600 K": 12, "900 K": 16}, "doping_at_that_power_factor_per_cm3": {"300 K": 2e+20, "600 K": 4e+20, "900 K": 6e+20}, "seebeck_coefficient_at_that_power_factor_microvolt_per_K": {"300 K": -167, "600 K": -173, "900 K": -179}, "gap_of_these_bands_eV": 3.52}, "structure": {"cell": {"a": 7.768, "b": 7.857, "c": 7.874, "beta": 90.13}, "sites": [["Na", "4g", 0, 0.248, 0], ["La", "4h", 0, 0.2469, 0.5], ["Mg", "4i", 0.252, 0, 0.7547], ["W", "4i", 0.2486, 0, 0.2331], ["O", "4i", 0.0101, 0, 0.2062], ["O", "4i", 0.1969, 0, 0.4941], ["O", "4i", 0.3027, 0, 0.009], ["O", "4i", 0.4902, 0, 0.3083], ["O", "8j", 0.2517, 0.2406, 0.2671]], "relaxed_in": "r²SCAN", "starting_structure": "a measured one from the Crystallography Open Database"}, "ground_state": {"method": "r²SCAN", "program": "dft", "energy_above_hull_meV_per_atom": 0, "magnetic_order": "none"}, "notes_on_the_results": {"notes": ["The bands have a gap of 3.52 eV, against a gap of 3.56 eV without spin–orbit coupling. r²SCAN puts empty f bands too low and filled ones too high, so these results would be unreliable if the narrow f bands of La lay near a band edge, which this calculation doesn't tell.", "Within 0.3 eV of their bottom, the conduction bands have minima at the zone-boundary point k = (0, 0, 0.5) (one valley) and at Γ (one valley, 0.20 eV higher). Here k is in the reciprocal axes of the conventional cell. Valleys with a barrier of under 15 meV between them count as one.", "The values without an axis are for grains of all orientations side by side. In so low a symmetry the axes are the conductivity's principal ones, which are found anew at each doping and temperature. It can conduct under 5% as well along the third as it does at best, so the coefficient there is of little use."]}, "run_times": {"this_property": ["r²SCAN+SOC single point with band energies (20 atoms, 32 k-points, bands at 48 k-points): 2.2 min on 4 vCPUs (Intel Xeon Platinum 8488C).", "r²SCAN+SOC single point with band energies (20 atoms, 32 k-points, bands at 187 k-points): 4 s on one H100 GPU.", "BoltzTraP2, band interpolation and Boltzmann transport (20 atoms, 19 bands, 195 irreducible k-points): 5 s on 4 vCPUs (Intel Xeon).", "BoltzTraP2, band interpolation and search for valleys (20 atoms, 19 bands, 195 irreducible k-points): 2 s on 4 vCPUs (Intel Xeon).", "Together these used 9.1 vCPU-minutes and 4 s of an H100."]}}